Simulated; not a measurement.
{"formula": "BaTiO3", "space_group": "R3m", "property": "a dopant's or impurity's charge states, levels and formation energy", "of": {"defect": "Ge on Ti's site"}, "series": ["Guests on Ti's site in BaTiO3 (R3m)", "Ge on Ti's site in different crystals"], "results": {"r²SCAN": {"method": {"name": "r²SCAN supercell at one k-point, searched from several starting structures in PBEsol, corrected for its size, and set against HSE06's band edges, with the energies of the states that are stable or nearly so from a larger supercell of 130 atoms", "program": "VASP 6.6.1 for the supercells and the alignment of the band edges, and our DFT code for the host's permittivities, gap in HSE06 and competing phases, with our own scripts for the search, the relaxations and the size correction", "known_error": "As it's run here, against 16 measured levels of s and p elements on a site (12 in Si or Ge), this method was 0.09 eV off on average, or 7% of the gap (34% at worst), where guessing mid-gap is 31% off. That passed our mark. It gave no value for 2 more. The tests of the method as it's run here weren't blind: the calculation, and our rules for which values count, were refined after results on those cases had been seen, though nothing was fitted to them. Localised holes have come out as much as 0.8 eV too deep, which for Zn in Ga₂O₃ was 108% of the measured depth. Formation energies were checked only for 8 interstitial 3d metals in Si, and were 0.43 eV (16%) from measured ones on average, and mostly too low.", "formation_energies": "They are VASP's, all raised by 0.14 eV, which is our DFT code's difference from it on single points at a charge of 0, each with its own elements. That is because VASP's PAW files here are lighter."}, "values": {"host_band_gap_in_HSE06_eV": 3.96, "stable_charges": [1, 0], "further_charges_may_be_stable": true, "transition_levels": [{"charges": "+1/0", "rests_on": "the carrier's orbital in the distorted cell without it, which avoids self-interaction", "above_valence_band_eV": 0.6, "below_conduction_band_eV": 3.36, "kind": "hole localised at the defect"}], "formation_energy_with_fermi_level_at_valence_band_top_eV": {"+1": 0.21, "0": 0.8}, "formation_energy_with_fermi_level_in_mid_gap_eV": 0.8, "growth_for_these_energies": {"favours_the_defect": "most", "chemical_potentials_from_elements_at_0_K_eV": {"Ge": 0.0, "Ti": -4.55}, "in_equilibrium_with": ["solid BaGeO₃ from OQMD"]}, "unpaired_electrons": {"+1": 1, "0": 0}, "capture_of_a_carrier": {"charge_before": 1, "captures": "electron", "zero_phonon_line_eV": 3.36, "relaxation_energy_eV": 0.96, "mean_phonon_energy_meV": 53, "huang_rhys_factor": 18.0, "classical_barrier_to_nonradiative_capture_eV": 1.51, "emission_peak_if_radiative_eV": 2.4, "emission_width_at_300_K_eV": 0.6}}, "bader_charges": {"method": "Bader's partition of r²SCAN's density in our DFT code, on VASP's structures and spins, in units of e. They are usually much smaller than formal charges.", "by_the_cell's_charge": {"+2": {"guest": 2.52, "atom_that_it_replaces": 2.3, "nearest_neighbours": [{"element": "O", "count": 6, "mean_charge": -1.14, "in_the_perfect_crystal": -1.29}]}, "0": {"guest": 2.46, "atom_that_it_replaces": 2.3, "nearest_neighbours": [{"element": "O", "count": 6, "mean_charge": -1.33, "in_the_perfect_crystal": -1.29}]}, "−2": {"guest": 1.42, "atom_that_it_replaces": 2.3, "nearest_neighbours": [{"element": "O", "count": 6, "mean_charge": -1.28, "in_the_perfect_crystal": -1.29}]}}}, "second_code": {"method": "Our DFT code repeated the stable states in r²SCAN as single points on VASP's structures and spins, with its own PAW files and its own energies of the elements. It then searched each for a lower electronic state, with the spin free and the atoms held. The structures, the band edges, any change in a larger supercell and any hydrogen-like estimate are taken from the first calculation, so those aren't checked. For a localised carrier only the closed shell at its structure was repeated, since its energy is taken from that.", "levels_above_valence_band": {"(+1/0)": {"VASP_eV": 0.6, "dft_eV": 0.66, "difference_as_percent_of_the_gap": 1.6}}, "formation_energy_from_the_elements_in_mid_gap": {"VASP_eV": 5.22, "dft_eV": 5.36, "difference_as_percent": 2.6}, "search_by_charge": {"+2": "It found no state more than 0.05 eV lower.", "0": "It found no state more than 0.05 eV lower.", "−2": "It found no state more than 0.05 eV lower."}}}, "HSE06": {"method": {"name": "HSE06 supercell at one k-point, with the atoms relaxed from where r²SCAN left them after a search in PBEsol, and also from where the other hybrid did, and corrected for its size, with r²SCAN's changes of energy in a larger supercell of 130 atoms", "program": "Our DFT code, after the semilocal runs in VASP 6.6.1, with our own scripts for the search, the relaxations and the size correction", "known_error": "As it's run here, against 18 measured levels of s and p elements on a site (13 in Si or Ge), this method was 0.08 eV off on average, or 9% of the gap (36% at worst), and mostly too high, where guessing mid-gap is 32% off. That passed our mark. The tests of the method as it's run here weren't blind: the calculation, and our rules for which values count, were refined after results on those cases had been seen, though nothing was fitted to them. It usually binds a localised hole less deeply than the study in r²SCAN does."}, "values": {"host_band_gap_eV": 4.16, "stable_charges": null, "transition_levels": [{"charges": "0/-2", "above_valence_band_eV": null, "below_conduction_band_eV": null}]}}, "DD-RSH-CAM": {"method": {"name": "DD-RSH-CAM supercell at one k-point, with the atoms relaxed from where r²SCAN left them after a search in PBEsol, and corrected for its size, with r²SCAN's changes of energy in a larger supercell of 130 atoms", "program": "Our DFT code, after the semilocal runs in VASP 6.6.1, with our own scripts for the search, the relaxations and the size correction", "known_error": "As it's run here, against 16 measured levels of s and p elements on a site (13 in Si or Ge), this method was 0.10 eV off on average, or 10% of the gap (42% at worst), and mostly too high, where guessing mid-gap is 31% off. That passed our mark. It gave no value for 2 more. The tests of the method as it's run here weren't blind: the calculation, and our rules for which values count, were refined after results on those cases had been seen, though nothing was fitted to them. Localised holes have come out over 1 eV too deep, which for Li in MgO is over 150% of the measured depth."}, "values": {"host_band_gap_eV": 5.19, "stable_charges": null, "transition_levels": [{"charges": "+2/+1", "above_valence_band_eV": null, "below_conduction_band_eV": null}, {"charges": "+1/0", "above_valence_band_eV": null, "below_conduction_band_eV": null}, {"charges": "0/-2", "above_valence_band_eV": null, "below_conduction_band_eV": null}]}}}, "agreement": "This defect has settled charges or levels only in r²SCAN, so no other functional confirms them. At a charge of +1 the two hybrids ended in different structures. Each tried the other's only where its notes say so, and no value of r²SCAN's comes from either.", "formation_energy_from_the_elements_in_mid_gap": {"about": "The guest comes from its element at 0 K, and any atom that it replaces returns to its own, so no compound limits their chemical potentials. The Fermi level is in the middle of HSE06's gap, and each method has its own lowest charge there. The elements have r²SCAN's structures and magnetic orders in each method, but for weak moments and moves worth under 0.05 eV, and any change that r²SCAN found in a larger supercell is added in each. Unless it's noted otherwise, the r²SCAN and rev-vdW-DF2 values are VASP's, shifted by our DFT code's difference from it on single points in r²SCAN. The HSE06 value comes from the same code and supercells as its levels, with no dispersion forces. The rev-vdW-DF2 value comes from single points in VASP on r²SCAN's structures and spins, at each charge within 0.5 eV of the lowest in r²SCAN. HSE06's and rev-vdW-DF2's formation energies haven't been checked against measurements. HSE06's value rests on elemental Ti, and a hybrid is poorly suited to a metal with partly filled d bands.", "r²SCAN": {"program": "VASP, shifted towards our DFT code", "charge": 0, "energy_eV": 5.36}, "HSE06": {"program": "our DFT code", "charge": 0, "energy_eV": 5.4, "by_charge_with_fermi_level_at_valence_band_top_eV": {"0": 5.4}}, "rev-vdW-DF2": {"program": "VASP, shifted towards our DFT code", "charge": 0, "energy_eV": 5.1}, "agreement": {"on_the_sign": "they agree", "spread_eV": 0.3, "spread_as_percent_of_the_mean_size": 6}}, "explaining_quantities": {"about": "These are for the first supercell, and the charges that came out stable, except those whose energy is only an estimate. Each functional relaxes from the last one's structure, and stops once it's predicted to gain under 8 meV more (16 in r²SCAN, after its first step), so distances may be a few hundredths of an Å off its own minimum, or still the last one's. One k-point can split bonds that should be equal, by as much as 6% for a soft centre in a narrow gap, and so a splitting of that size doesn't show a real distortion. A guest's move off its site may be false too. Orbitals are Kohn–Sham ones at the supercell's one k-point, which misses the band edges, and count from that functional's own valence-band top with no correction for the cell's charge, so they aren't transition levels. The nearest atoms needn't all be bonded.", "host_band_edges_on_r²SCAN's_structure_with_the_mean_potentials_aligned": {"r²SCAN": {"valence_band_top_eV": 0.0, "conduction_band_bottom_eV": 2.83}, "HSE06": {"valence_band_top_eV": -0.73, "conduction_band_bottom_eV": 3.23}}, "host_static_permittivity_in_r²SCAN_principal_values": [23.8, 46.5, 46.5], "r²SCAN": {"moments_and_shares": "within VASP's atomic spheres", "nearest_atoms_of_the_replaced_atom_Å": {"O": [1.89, 1.89, 1.9, 2.13, 2.14, 2.14]}, "by_charge": {"+2": {"is_settled": false, "nearest_atoms_Å": {"O": [1.79, 1.8, 1.89, 1.91, 1.92, 2.15]}, "guest_off_its_site_Å": 0.22, "largest_move_of_a_host_atom_Å": 0.68, "the_cell's_moment_μB": 0, "highest_filled_orbital": {"eV": -0.06, "percent_on_the_guest": 0}, "lowest_empty_orbital": {"eV": 2.56, "percent_on_the_guest": 0}}, "+1": {"nearest_atoms_Å": {"O": [1.89, 1.89, 1.91, 1.91, 1.94, 2.11]}, "guest_off_its_site_Å": 0.22, "largest_move_of_a_host_atom_Å": 0.17, "percent_of_the_trapped_carrier_on_the_guest": 0}, "0": {"nearest_atoms_Å": {"O": [1.91, 1.91, 1.92, 2.01, 2.02, 2.03]}, "guest_off_its_site_Å": 0.08, "largest_move_of_a_host_atom_Å": 0.08, "the_cell's_moment_μB": 0, "highest_filled_orbital": {"eV": -0.08, "percent_on_the_guest": 0}, "lowest_empty_orbital": {"eV": 2.82, "percent_on_the_guest": 0}}, "-2": {"is_settled": false, "nearest_atoms_Å": {"O": [2.1, 2.12, 2.16, 2.23, 2.27, 2.3]}, "guest_off_its_site_Å": 0.14, "largest_move_of_a_host_atom_Å": 0.28, "the_cell's_moment_μB": 0, "highest_filled_orbital": {"eV": 1.9, "percent_on_the_guest": 31}, "lowest_empty_orbital": {"eV": 2.9, "percent_on_the_guest": 0}}}}, "HSE06": {"moments_and_shares": "Hirshfeld's and Voronoi's, in our DFT code", "nearest_atoms_of_the_replaced_atom_Å": {"O": [1.85, 1.85, 1.86, 2.18, 2.19, 2.19]}, "by_charge": {"+2": {"is_settled": false, "nearest_atoms_Å": {"O": [1.76, 1.78, 1.8, 1.9, 1.9, 2.46]}, "guest_off_its_site_Å": 0.27, "largest_move_of_a_host_atom_Å": 0.71, "the_cell's_moment_μB": 0, "highest_filled_orbital": {"eV": -0.07, "percent_on_the_guest": 0}, "lowest_empty_orbital": {"eV": 4.28, "percent_on_the_guest": 0}}, "0": {"is_settled": false, "nearest_atoms_Å": {"O": [1.87, 1.88, 1.88, 2.06, 2.07, 2.08]}, "guest_off_its_site_Å": 0.08, "largest_move_of_a_host_atom_Å": 0.07, "the_cell's_moment_μB": 0, "highest_filled_orbital": {"eV": -0.11, "percent_on_the_guest": 0}, "lowest_empty_orbital": {"eV": 4.29, "percent_on_the_guest": 0}}, "-2": {"is_settled": false, "nearest_atoms_Å": {"O": [1.95, 2.0, 2.09, 2.41, 2.46, 2.5]}, "guest_off_its_site_Å": 0.23, "largest_move_of_a_host_atom_Å": 0.35, "the_cell's_moment_μB": 0, "highest_filled_orbital": {"eV": 2.26, "percent_on_the_guest": 36}, "lowest_empty_orbital": {"eV": 4.36, "percent_on_the_guest": 0}}}}, "DD-RSH-CAM": {"moments_and_shares": "Hirshfeld's and Voronoi's, in our DFT code", "nearest_atoms_of_the_replaced_atom_Å": {"O": [1.84, 1.84, 1.85, 2.19, 2.2, 2.2]}, "by_charge": {"+2": {"is_settled": false, "nearest_atoms_Å": {"O": [1.75, 1.76, 1.77, 1.89, 1.9, 2.59]}, "guest_off_its_site_Å": 0.32, "largest_move_of_a_host_atom_Å": 0.73, "the_cell's_moment_μB": 0, "highest_filled_orbital": {"eV": -0.07, "percent_on_the_guest": 0}, "lowest_empty_orbital": {"eV": 5.32, "percent_on_the_guest": 0}}, "+1": {"is_settled": false, "nearest_atoms_Å": {"O": [1.77, 1.78, 1.82, 1.85, 2.24, 2.51]}, "guest_off_its_site_Å": 0.23, "largest_move_of_a_host_atom_Å": 0.35, "the_cell's_moment_μB": 1, "moment_on_the_guest_μB": 0.0, "highest_filled_orbital": {"eV": -0.1, "percent_on_the_guest": 0}, "lowest_empty_orbital": {"eV": 3.3, "percent_on_the_guest": 0}}, "0": {"is_settled": false, "nearest_atoms_Å": {"O": [1.86, 1.87, 1.87, 2.07, 2.08, 2.09]}, "guest_off_its_site_Å": 0.08, "largest_move_of_a_host_atom_Å": 0.07, "the_cell's_moment_μB": 0, "highest_filled_orbital": {"eV": -0.12, "percent_on_the_guest": 0}, "lowest_empty_orbital": {"eV": 5.33, "percent_on_the_guest": 0}}, "-2": {"is_settled": false, "nearest_atoms_Å": {"O": [1.93, 1.97, 2.12, 2.42, 2.52, 2.54]}, "guest_off_its_site_Å": 0.24, "largest_move_of_a_host_atom_Å": 0.38, "the_cell's_moment_μB": 0, "highest_filled_orbital": {"eV": 2.43, "percent_on_the_guest": 38}, "lowest_empty_orbital": {"eV": 5.39, "percent_on_the_guest": 0}}}}}, "structure": {"host": {"relaxed_in": "r²SCAN", "relaxed_by": "our DFT code", "cell": {"a": 5.68, "c": 6.994}, "sites": [["Ba", "3a", 0, 0, 0], ["Ti", "3a", 0, 0, 0.4865], ["O", "9b", 0.1634, 0.8366, 0.3496]], "starting_structure": "a measured one from the Crystallography Open Database"}, "defect_in_r²SCAN": {"supercell_vectors_Å": [[-5.68, 6.558, -4.663], [2.84, 8.198, 4.663], [5.68, 6.558, -4.663]], "the_16_nearest_atoms_from_the_guest_by_charge_Å": {"+2, not settled": [["O", 1.34, -0.88, -0.8], ["O", -0.1, 1.6, -0.82], ["O", -1.43, -0.82, -0.93], ["O", -0.4, -1.11, 1.5], ["O", -1.18, 0.26, 1.49], ["O", 1.4, 0.82, 1.42], ["Ba", -0.09, -0.06, -3.25], ["Ba", 2.75, 1.58, -0.9], ["Ba", -2.94, 1.56, -0.84], ["Ba", -0.13, -3.33, -0.89], ["Ba", 2.73, -1.67, 1.48], ["Ba", -0.08, 3.24, 1.46], ["Ba", -2.99, -1.76, 1.45], ["Ti", -0.12, 3.17, -2.13], ["Ti", 2.75, -1.7, -2.12], ["Ba", -0.05, -0.04, 3.9]], "+1": [["O", -0.15, 1.52, -1.12], ["O", -1.38, -0.64, -1.12], ["O", -0.1, -1.55, 1.11], ["O", 1.3, 0.85, 1.12], ["O", 1.35, -0.78, -1.15], ["O", -1.51, 0.86, 1.19], ["Ba", 2.75, -1.59, 1.06], ["Ba", -0.11, 0.05, 3.43], ["Ba", 2.73, 1.68, -1.27], ["Ba", -0.09, -3.21, -1.27], ["Ba", -0.11, 3.32, 1.07], ["Ba", -2.93, -1.57, 1.07], ["Ba", -0.1, 0.05, -3.58], ["Ba", -2.94, 1.69, -1.26], ["Ti", 2.78, 1.71, 2.16], ["Ti", -0.1, -3.26, 2.16]], "0": [["O", -1.38, -0.79, -1.06], ["O", 1.39, -0.79, -1.05], ["O", 0.0, 1.6, -1.05], ["O", 0.0, -1.6, 1.23], ["O", 1.39, 0.81, 1.22], ["O", -1.39, 0.81, 1.23], ["Ba", 0.0, 0.01, -3.45], ["Ba", 0.0, -3.25, -1.15], ["Ba", -2.82, 1.64, -1.15], ["Ba", 2.82, 1.64, -1.16], ["Ba", -2.83, -1.63, 1.16], ["Ba", 2.83, -1.63, 1.17], ["Ba", -0.01, 3.29, 1.17], ["Ba", 0.0, 0.0, 3.52], ["Ti", 2.83, 1.64, 2.25], ["Ti", -2.83, 1.64, 2.25]], "-2, not settled": [["O", 0.01, -1.67, 1.27], ["O", -1.52, -0.86, -1.21], ["O", 1.54, -0.89, -1.24], ["O", -1.53, 0.91, 1.34], ["O", 1.54, 0.96, 1.37], ["O", -0.04, 1.9, -1.29], ["Ba", 0.02, -3.19, -1.18], ["Ba", -2.81, -1.55, 1.15], ["Ba", 2.84, -1.53, 1.15], ["Ba", 0.03, 0.09, 3.47], ["Ba", -2.8, 1.73, -1.17], ["Ba", 0.02, 0.1, -3.49], ["Ba", 2.83, 1.71, -1.16], ["Ba", 0.02, 3.34, 1.13], ["Ti", 0.02, -3.26, 2.29], ["Ti", -2.79, -1.54, -2.43]]}}}, "notes": {"on all the methods": ["Charges from +2 to −2 were calculated, in a supercell of 60 atoms whose images lie 9.8 Å apart. There, at one mean-value k-point, away from Γ, VASP relaxed 53 defect structures with PBEsol, and then, with r²SCAN, the best at each charge that the defect held. A relaxation stops, often at its first step in the second functional, once it is predicted to gain under 4 meV more in the first or 8 meV in the second (16 after its first step), and that gain is counted. One that runs out of steps may have up to 50 meV left. The size correction (after Kumagai and Oba) uses a static permittivity of 24 to 47 by axis. Of the structures in PBEsol, 28 began from random distortions, at charges of +2, 0 and −2, and 20 of these came to no usable end. Where PBEsol left other forms near the best there, the lowest few were relaxed in r²SCAN too. That stage found no clearly lower state that is counted.", "An electron that might trap itself beside it wasn't sought.", "This Ge has no valence electron left to give once the defect's charge is 0, so at +2 the further holes are on the host's atoms.", "Only the nearest neighbours are listed, so longer bonds may be left out.", "Every value leaves out spin–orbit coupling, which in r²SCAN hardly changes the host's gap.", "The host was relaxed with its symmetry kept. On a coarser k-mesh that both codes took, VASP's gap with the supercell's PAW files differs from our DFT code's in HSE06 by −0.079 eV (−2.0%), and in DD-RSH-CAM by −0.089 eV (−1.8%). The conduction-band bottom is set by our DFT code's gap, so depths below it from VASP's cells would change by as much against VASP's own.", "DD-RSH-CAM's share of exact exchange comes from the electronic permittivity in r²SCAN, and wasn't made self-consistent. Fitted to the screening in the random-phase approximation on r²SCAN's bands, its inverse range is 1.46 Å⁻¹.", "The search can still miss a lower structure. In 91 settled defects of a random sample, twelve further random starting structures at each charge that they held lowered the least energy at some Fermi level by over 0.1 eV in 11, in r²SCAN's first supercell. The median of those falls was 0.4 eV (17% of the gap), and the largest 1.9 eV. Counting unstable charges too, 27 of 424 states fell by over 0.1 eV. This record's values include no such further random structures.", "To scale any error here, 0.1 eV is 2.5% of this crystal's gap in HSE06. The tests and other runs of ours that the methods' notes cite mostly used earlier builds of the programs."], "on r²SCAN": ["Aligned by the mean electrostatic potential, HSE06's valence-band top lies 0.73 eV below r²SCAN's, and its conduction-band bottom 0.41 eV above r²SCAN's, whose gap is 2.83 eV with the supercell's settings. Unless it is said below, a deep level stays put while those edges move, so its depth changes by that edge's shift.", "With r²SCAN, VASP also relaxed the states that are stable or nearly so in a larger supercell, of 130 atoms whose images lie 12.7 Å apart, and corrected them likewise. That changed their energies by +0.22 eV at +2, +0.04 eV at +1 with the hole trapped, +0.03 eV at 0 and +0.20 eV at −2. The results include those changes, while the structures and the relaxation that follows a capture are the first cell's. Any other charge takes the change of the nearest one that was repeated without a trapped carrier. Counting from the valence-band top, the first cell alone gave (+2/+1) unsettled at 0.32 eV; (+1/0) at 0.62 eV; (0/−2) unsettled at 3.69 eV.", "At the level (+1/0) the hole is localised on a pair of O that were 2.77 Å apart. Its energy is taken from the orbital that it empties, in the distorted cell with that orbital filled, since r²SCAN would spread it out, and moves with the valence-band top from r²SCAN to HSE06.", "At a charge of 0, it has 6 O at 1.91 to 2.03 Å, where Ti had 6 O at 1.87 to 2.16 Å. At a charge of +2, it has 6 O at 1.79 to 2.15 Å, where Ti had 6 O at 1.87 to 2.16 Å. At a charge of −2, it has 6 O at 2.10 to 2.30 Å, where Ti had 6 O at 1.87 to 2.16 Å. At a charge of +1 the defect has the localised hole. It is shared by two O, which close from 2.77 to 2.48 Å and hold 42% and 40% of its orbital.", "At a charge of +1 the defect can capture an electron from the conduction-band bottom, which frees 3.36 eV. The atoms then move, by 2.2 amu^½ Å in mass-weighted distance, and give 0.96 eV to phonons, so the emission peaks at 2.40 eV. Of that relaxation, 0.32 eV is the correction for the cell's size, mostly for the ions' polarisation beyond it. The motion and its forces are only those within the cell. By the forces that set off that motion, the phonons' mean energy is 53 meV, and so the Huang–Rhys factor is 18. That makes the band 0.53 eV wide at half its height in the cold, and 0.60 eV at 300 K. The two states' parabolas cross 1.5 eV up, which is the classical barrier to capture without light. Any error in HSE06's gap passes into these energies. Stiff modes rule the phonons' mean energy, so the Huang–Rhys factor is a lower bound. The electron is taken from its band's edge, though by this method it first traps itself in this crystal, by 0.26 eV, which would lower the zero-phonon line by as much. In our tests of an earlier version of this method in GaN, emission peaks were 0.15 to 0.9 eV too low, or 4 to 26% of its gap.", "These further numbers aren't settled. With a calculated band mass of 1.6 free-electron masses, a hydrogen-like model would bind the hole at a charge of −1 by roughly 0.063 eV.", "At a charge of −2, but for the move of the conduction-band bottom to HSE06's, electrons are bound hardly more deeply than in the perfect crystal, if at all, and may lie on the host. So that charge isn't counted. At a charge of +2, some of the holes are in a bond between the host's own O atoms. In r²SCAN the lowest such bond that we found in the perfect crystal, calculated likewise, has its own level (+2/0) 0.36 eV above the valence-band top. The defect's state in r²SCAN lies about as low as it would with such holes in such bonds far away, so they are taken as the host's, and that method counts no charge from +2 up. By this method a hole also traps itself in the perfect crystal, by 0.28 eV, so no more than the rest of its depth binds it to the defect. Whether a charge more positive than +1 is stable isn't known, since that turns on an energy that this method can't give. Whether a charge more negative than 0 is stable isn't known, since that turns on an energy that this method can't give.", "These numbers aren't settled, and are only for information. With the Fermi level at the valence-band top, the formation energy came out at 0.07 eV at a charge of +2 and 8.35 eV at −2. Counted from the valence-band top, the runs put the level (+2/+1) at 0.14 eV and the level (0/−2) at 3.77 eV.", "O₂ is taken as no richer than at 1000 K and 1 bar, and all else is at 0 K.", "In such a compound of Ti, HSE06's gap may be too wide as well as too narrow, and the levels' depths err with it. The edges' error also passes into the formation energies of charged states, and of those with a shallow or localised carrier.", "The chemical potentials rest on energies at 0 K in r²SCAN, by our DFT code, of the elements, the host and any competing phases, each relaxed within its symmetry and searched for lower magnetic states in small cells. Those phases were picked from lists of known and predicted crystals by earlier calculations and learned potentials' estimates, so one may have been missed. Unmeasured cells that seem to be only the host with a little of the guest weren't counted.", "The formation energy depends only on the difference between the two chemical potentials, and other pairs may give the same.", "Between the charges +2 and 0 this Ge's Bader charge changes by only 0.06 e, so the carriers that make that difference probably lie mostly on the host's atoms."], "on HSE06": ["Our DFT code then relaxed the perfect cell and six of the defect's structures in HSE06, on the same lattice. The perfect cell's atoms moved by up to 0.04 Å, which gained 0.23 eV, and the defect's structures were given the same moves beforehand. The valence-band top and the gap of 4.16 eV are HSE06's by our DFT code for the crystal's own cell, whose atoms were relaxed likewise, but on a k-mesh and with its symmetry kept. That widened the gap by 0.20 eV.", "The study in r²SCAN has these doubts. At a charge of −2, but for the move of the conduction-band bottom to HSE06's, electrons are bound hardly more deeply than in the perfect crystal, if at all, and may lie on the host. So that charge isn't counted. At a charge of +2, some of the holes are in a bond between the host's own O atoms. In r²SCAN the lowest such bond that we found in the perfect crystal, calculated likewise, has its own level (+2/0) 0.36 eV above the valence-band top. The defect's state in r²SCAN lies about as low as it would with such holes in such bonds far away, so they are taken as the host's, and that method counts no charge from +2 up. By this method a hole also traps itself in the perfect crystal, by 0.28 eV, so no more than the rest of its depth binds it to the defect. Whether a charge more positive than +1 is stable isn't known, since that turns on an energy that this method can't give. Whether a charge more negative than 0 is stable isn't known, since that turns on an energy that this method can't give. The hybrid started only from its structures and what those became in the other hybrid, so a level beside a charge of −2 isn't settled here either.", "At a charge of +2, some of the holes are in a bond between the host's own O atoms. In HSE06 the lowest such bond that we found in the perfect crystal, calculated likewise, has its own level (+2/0) 0.62 eV above the valence-band top. The defect's state in HSE06 lies only 0.09 eV lower than it would with such holes in such bonds far away, so they are taken as the host's, and that method counts no charge from +2 up. Whether a charge more positive than 0 is stable isn't known.", "At each structure's end our DFT code searched for a lower electronic state, with the net spin free. The atoms were held in that search, so it can miss a state that is lower only once they have moved. For the states that count it found none more than 0.03 eV lower.", "At a charge of +1 the defect was also relaxed from the structure and spin that it has in DD-RSH-CAM, which gave no clearly lower state that it holds tightly.", "With r²SCAN, VASP also relaxed the states that are stable or nearly so in a larger supercell, of 130 atoms whose images lie 12.7 Å apart, and corrected them likewise. That changed their energies by +0.22 eV at +2, +0.04 eV at +1, +0.03 eV at 0 and +0.20 eV at −2. HSE06 wasn't run in that cell, and its energies at those charges are given the same changes. Any other charge takes the change of the nearest one that was repeated without a trapped carrier. Where its own hole is spread and not trapped, that state takes the change of the one without it.", "As the Fermi level rises through the gap, the defect's charge seems to go from +2 to 0, then −2. (+2/0) isn't settled, and came out 0.66 eV above the valence-band top and 3.50 eV below the conduction-band bottom. It takes more than one electron at once, but there the charge +1 lies 0.05 eV higher, so near that a negative U isn't shown. (0/−2) isn't settled: at a charge of −1, its hole might trap itself in so polar a crystal, and no distortion that would trap it was calculated. Whatever that state's energy, the charges 0 and −2 cross 3.77 eV above the valence-band top and 0.39 eV below the conduction-band bottom. The charge of 0 may not be stable at all, since the state at a charge of −1 may lie lower.", "Counting from the valence-band top, the study from r²SCAN's energies, in HSE06's gap of 3.96 eV on r²SCAN's structure, has (+2/+1) unsettled at 0.14 eV; (+1/0) at 0.60 eV; (0/−2) unsettled at 3.77 eV. That study's energy at a charge of +1 isn't plain r²SCAN's, whose self-interaction tends to spread a carrier. The trapped hole's energy is taken from its orbital, as calculated in the same structure without that carrier. Not all of that study's levels are settled.", "At a charge of 0, it has 6 O at 1.87 to 2.08 Å, where Ti had 6 O at 1.83 to 2.22 Å. At a charge of +2, it has 5 O at 1.76 to 1.90 Å, where Ti had 6 O at 1.83 to 2.22 Å (of which 1 O is now 2.46 Å away), and lies 0.3 Å off the site, and 2 O atoms have moved 0.7 Å towards the defect's site, and two O have formed a bond of 1.52 Å. At a charge of −2, it has 3 O at 1.95 to 2.09 Å, where Ti had 6 O at 1.83 to 2.22 Å (of which 3 O are now 2.41 to 2.50 Å away).", "The defect's own relaxation in HSE06 gained 0.27 eV at +2, 0.11 eV at +1, 0.01 eV at 0 and 0.18 eV at −2. With self-interaction taken out, the study in r²SCAN traps a hole 0.60 eV from the valence-band top, at a charge of +1. Methods can differ by half an eV or more on such a carrier, even on one structure.", "The following capture's numbers are only for information, and aren't settled, since one of its two states isn't counted as stable. At a charge of +2 the defect can capture an electron from the conduction-band bottom, which frees 3.45 eV. Its luminescence isn't settled, since with the atoms held the charge of +1 didn't stay on the defect, so these numbers are only for information. The atoms then move, by 7.8 amu^½ Å in mass-weighted distance, and give 3.24 eV to phonons, so the emission peaks at 0.20 eV. Of that relaxation, 0.12 eV is the correction for the cell's size, mostly for the ions' polarisation beyond it. The motion and its forces are only those within the cell. By the forces that set off that motion, the phonons' mean energy is 10 meV, and so the Huang–Rhys factor is 309. That makes the band 0.43 eV wide at half its height in the cold, and 0.97 eV at 300 K. The two states' parabolas cross 0.00 eV up, which is the classical barrier to capture without light. Any error in HSE06's gap passes into these energies. This capture is at the level (+2/+1), 0.71 eV above the valence-band top and 3.45 eV below the conduction-band bottom. That isn't among the levels above, since the state at a charge of +1 misses being stable by 0.05 eV where it comes nearest. In that state, with one unpaired electron and 90% of the atoms' spin on two O, it has 6 O at 1.87 to 2.24 Å, where Ti had 6 O at 1.83 to 2.22 Å, and lies 0.3 Å off the site.", "In such a compound of Ti, HSE06's gap may be too wide as well as too narrow, and the levels' depths err with it."], "on DD-RSH-CAM": ["Our DFT code then relaxed the perfect cell and five of the defect's structures in DD-RSH-CAM, on the same lattice. The perfect cell's atoms moved by up to 0.04 Å, which gained 0.33 eV, and the defect's structures were given the same moves beforehand. The valence-band top and the gap of 5.19 eV are DD-RSH-CAM's by our DFT code for the crystal's own cell, whose atoms were relaxed likewise, but on a k-mesh and with its symmetry kept. That widened the gap by 0.26 eV. DD-RSH-CAM's share of exact exchange falls from 100% at short range to 19% at long range, which is the inverse of the crystal's electronic permittivity, and is half way between at 0.3 Å. Where a band edge is made of d levels whose shell isn't full, DD-RSH-CAM's gap can be far too wide: by 1 to 3 eV in the monoxides from MnO to NiO (Liu et al., 2020, J. Phys.: Condens. Matter 32, 015502). In our tests it is 0.7 eV too wide in TiO₂, whose shell is empty, and in LiCoO₂, whose cobalt has no moment, it is 6.5 eV where HSE06 gives 4.2.", "The study in r²SCAN has these doubts. At a charge of −2, but for the move of the conduction-band bottom to HSE06's, electrons are bound hardly more deeply than in the perfect crystal, if at all, and may lie on the host. So that charge isn't counted. At a charge of +2, some of the holes are in a bond between the host's own O atoms. In r²SCAN the lowest such bond that we found in the perfect crystal, calculated likewise, has its own level (+2/0) 0.36 eV above the valence-band top. The defect's state in r²SCAN lies about as low as it would with such holes in such bonds far away, so they are taken as the host's, and that method counts no charge from +2 up. By this method a hole also traps itself in the perfect crystal, by 0.28 eV, so no more than the rest of its depth binds it to the defect. Whether a charge more positive than +1 is stable isn't known, since that turns on an energy that this method can't give. Whether a charge more negative than 0 is stable isn't known, since that turns on an energy that this method can't give. The hybrid started only from its structures, so a level beside a charge of −2 isn't settled here either.", "At each structure's end our DFT code searched for a lower electronic state, with the net spin free. The atoms were held in that search, so it can miss a state that is lower only once they have moved. For the states that count it found none more than 0.03 eV lower.", "With r²SCAN, VASP also relaxed the states that are stable or nearly so in a larger supercell, of 130 atoms whose images lie 12.7 Å apart, and corrected them likewise. That changed their energies by +0.22 eV at +2, +0.04 eV at +1, +0.03 eV at 0 and +0.20 eV at −2. DD-RSH-CAM wasn't run in that cell, and its energies at those charges are given the same changes. Any other charge takes the change of the nearest one that was repeated without a trapped carrier. Where its own hole is spread and not trapped, that state takes the change of the one without it.", "As the Fermi level rises through the gap, the defect's charge seems to go from +2 to +1, then 0, then −2. (+2/+1) isn't settled, and came out 1.30 eV above the valence-band top and 3.89 eV below the conduction-band bottom. (+1/0) isn't settled, and came out 1.42 eV above the valence-band top and 3.77 eV below the conduction-band bottom. (0/−2) isn't settled: at a charge of −1, its hole might trap itself in so polar a crystal, and no distortion that would trap it was calculated. Whatever that state's energy, the charges 0 and −2 cross 4.29 eV above the valence-band top and 0.91 eV below the conduction-band bottom. The charge of 0 may not be stable at all, since the state at a charge of −1 may lie lower.", "Counting from the valence-band top, the study from r²SCAN's energies, in HSE06's gap of 4.0 eV, has (+2/+1) unsettled at 0.14 eV; (+1/0) at 0.60 eV; (0/−2) unsettled at 3.77 eV. That puts (+1/0) 3.36 eV below HSE06's conduction-band bottom. That study's energy at a charge of +1 isn't plain r²SCAN's, whose self-interaction tends to spread a carrier. The trapped hole's energy is taken from its orbital, as calculated in the same structure without that carrier. Not all of that study's levels are settled.", "At a charge of 0, it has 6 O at 1.86 to 2.09 Å, where Ti had 6 O at 1.82 to 2.22 Å. At a charge of +1, with one unpaired electron and 81% of the atoms' spin on one O, it has 5 O at 1.77 to 2.24 Å, where Ti had 6 O at 1.82 to 2.22 Å (of which 1 O is now 2.51 Å away). At a charge of +2, it has 5 O at 1.75 to 1.90 Å, where Ti had 6 O at 1.82 to 2.22 Å (of which 1 O is now 2.59 Å away), and lies 0.3 Å off the site, and 2 O atoms have moved 0.7 Å towards the defect's site, and two O have formed a bond of 1.50 Å. At a charge of −2, it has 3 O at 1.93 to 2.12 Å, where Ti had 6 O at 1.82 to 2.22 Å (of which 3 O are now 2.42 to 2.54 Å away).", "The defect's own relaxation in DD-RSH-CAM gained 0.46 eV at +2, 0.94 eV at +1, 0.02 eV at 0 and 0.31 eV at −2. With self-interaction taken out, the study in r²SCAN traps a hole 0.60 eV from the valence-band top, at a charge of +1. Methods can differ by half an eV or more on such a carrier, even on one structure.", "The following capture's numbers are only for information, and aren't settled, since its level isn't. At a charge of +1 the defect can capture an electron from the conduction-band bottom, which frees 3.77 eV. The atoms then move, by 5.3 amu^½ Å in mass-weighted distance, and give 1.27 eV to phonons, so the emission peaks at 2.50 eV. Of that relaxation, 0.34 eV is the correction for the cell's size, mostly for the ions' polarisation beyond it. The motion and its forces are only those within the cell. By the forces that set off that motion, the phonons' mean energy is 54 meV, and so the Huang–Rhys factor is 23. That makes the band 0.62 eV wide at half its height in the cold, and 0.70 eV at 300 K. The two states' parabolas cross 1.2 eV up, which is the classical barrier to capture without light. Any error in DD-RSH-CAM's gap passes into these energies.", "The search can miss holes that are trapped on separate anions, and the hybrid was given a further start for them only where its notes say so, on one choice of atoms. So a state with several holes may lie lower than any here, by some tenths of an eV or more, which would move or add levels on the valence band's side.", "At a charge of +2, some of the holes are in a bond between the host's own O atoms. In DD-RSH-CAM the lowest such bond that we found in the perfect crystal, calculated likewise, has its own level (+2/0) 1.25 eV above the valence-band top."]}, "run_times": ["HSE06 single point, with a search for lower states, in our DFT code, 2 runs (60 atoms): 247 to 418 s each on 8 vCPUs (AMD EPYC).", "HSE06 relaxation, with a search for lower states, in our DFT code, 8 runs (60 atoms): 240 to 2,368 s each on 8 vCPUs (AMD EPYC, Intel Xeon).", "HSE06 band edges of the host in our DFT code (5 atoms): 7 s on 16 vCPUs (AMD EPYC).", "HSE06 relaxation of the host's own cell in our DFT code (5 atoms): 13 s on 8 vCPUs (AMD EPYC).", "HSE06 band edges of the host in our DFT code (5 atoms): 16 s on 8 vCPUs (Intel Xeon).", "DD-RSH-CAM single point, with a search for lower states, in our DFT code, 2 runs (60 atoms): 207 to 341 s each on 8 vCPUs (AMD EPYC).", "DD-RSH-CAM relaxation, with a search for lower states, in our DFT code, 6 runs (60 atoms): 403 to 4,187 s each on 8 vCPUs (AMD EPYC, Intel Xeon).", "DD-RSH-CAM band edges of the host in our DFT code (5 atoms): 13 s on 16 vCPUs (AMD EPYC).", "DD-RSH-CAM relaxation of the host's own cell in our DFT code (5 atoms): 23 s on 8 vCPUs (AMD EPYC).", "DD-RSH-CAM band edges of the host in our DFT code (5 atoms): 83 s on 8 vCPUs (Intel Xeon).", "HSE06 single point of a reference in our DFT code, 2 runs (2 atoms): 20 to 37 s each on 8 vCPUs (AMD EPYC).", "r²SCAN single point, with a search for lower states, in our DFT code, 5 runs (60 atoms): 25 to 67 s each on 8 vCPUs (AMD EPYC, Intel Xeon).", "r²SCAN single point of a reference in our DFT code, 2 runs (2 atoms): 4 to 6 s each on 8 vCPUs (AMD EPYC)."]}